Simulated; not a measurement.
{"series": "Guests making the same hops into vacancies of amorphous Ta₄N₅, in which only the guest changes", "guest": "V", "host": "amorphous Ta₄N₅", "what": "One V atom on a site of Ta, hopping into a vacancy of that site's element beside it. A real glass needn't diffuse by vacancies, which can close up, above all when it's warm.", "method": "Plane-wave PAW DFT in our DFT code, in neutral cells at the host's own lattice, with a Gaussian smearing of 0.1 eV and no vibrational terms. r²SCAN relaxed the atoms to about 0.025 eV/Å, and ran climbing-image elastic bands to 0.06, at the one k-point (¼, ¼, ¼) and without the program's default test that a top has only one unstable direction. Its energies are single points with a search for lower electronic states, on a shifted 2×2×2 mesh, with a smooth cutoff centred on 510 eV, and are extrapolated to no smearing. PBEsol and RPBE have the same structures, scaled to the host's volume in that functional, with no relaxation or search of their own, so a very low barrier can come out negative. They start from r²SCAN's state, or for a foreign guest from V to Ni afresh, with a moment on it.", "search": "The learned potential PET-MAD-S 1.6 tried 24 random vacancies, each with up to three of its nearest like atoms. 24 stayed open at both ends of a hop with a barrier, and each took its easiest such hop. r²SCAN ran 12 of them for the host's own atom, and these are among those that it confirmed. So they aren't a fair sample of all its sites, and probably favour that atom over a guest. A guest starts from that atom's band. The potential also relaxed three bowed paths for it, and r²SCAN ran the lowest that went another way, if that was about as low. Other neighbours' hops, and the vacancy's way back round the guest, weren't tried.", "definitions": "The substitution energy is that of exchanging a host atom for the guest, with both elements as reservoirs. It and the binding count from any lower state to which the host relaxed once its atom was put back (host_settled_by_eV). A vacancy's formation energy is against its own element too. The binding is positive where the guest makes the vacancy cheaper to form. The barrier is the path's top over its start. The activation over the host's own atom is the guest's barrier, less that atom's on the same hop and less the binding. An element's reference is its crystal, relaxed in each functional: body-centred cubic V; body-centred cubic Ta. A rate is (kT/h) exp(−barrier/kT), with that prefactor assumed, for a guest that is already at the start. It ignores the hop back, and so is no rate of diffusion. Neighbours lie within 0.45 Å of the sum of the two covalent radii. Charges and volumes are Bader's, and are null where the program warned of unstable basins at or beside the guest, and for Be, whose charges proved erratic. Moments are Hirshfeld's, and in a host that is otherwise no magnet a small one on the cell alone may be an artefact. atoms_near lists those within 3.6 Å of the guest, by their x, y and z from it in Å. band is at the one k-point, and gives each image's distance of the guest from its start in Å, and its energy in eV. Of the other bands, an unfinished one was usually stopped as too high, so its top is no saddle, and one to no well ends under 0.05 eV below its top. band's_warnings are the program's own codes. estimated_change_at_a_relaxed_volume_eV comes from the pressures and the bulk modulus, and isn't included in any value.", "lab_check": "This sort of host hasn't been checked. In metallic glasses, changes between guests in the main method's mean activation over the host's own atom missed those in measured activation energies of diffusion by 105% of their size.", "known_errors": "Sites differ, and one guest's barriers in one host scatter by a median 60% of their mean. A missed path leaves a barrier too high. Twice as many bowed paths from another seed moved 48 barriers by a mean of 0.000 eV (0.0% of their mean size). Going from the one k-point to the mesh moved 1309 barriers of voids and vacancies by a mean of 0.05 eV (5% of their mean size), and a 3×3×3 mesh then moved 16 voids' barriers by a mean of 0.02 eV (1% of their mean size). VASP's r²SCAN, on the same structures, differed from 23 barriers by a mean of 0.005 eV (0.5% of their mean size). The test of a top's order left 13 voids' barriers unchanged, 12 of them in metallic glasses. Three more, in trial cells of nitrides, gave no comparison, as the repeat found a lower start. No larger cell was tried.", "the_host": {"cells": "3 periodic cells with no surface, chosen from four or five for a low energy and no strong Bragg peak, though so small a cell can be partly ordered or demixed. Learned potentials quenched them from the melt (NEP89, under 1 GPa, at about 600 K/ps), with springs to keep hot anions from pairing. The learned PET-MAD-S 1.6 annealed each briefly and kept whichever of 330 or more local disturbances, swaps of unlike atoms among them, lowered it, and r²SCAN relaxed it to about zero stress. Such a glass can still settle further, and a deposited film can be more porous, less pure or crystalline.", "atoms_in_a_cell": {"N": 65, "Ta": 52}, "in_r²SCAN_without_spin": {"density_g_cm3": 12.26, "one_cell's_rough_bulk_modulus_GPa": 240, "states_at_the_Fermi_level_per_eV_and_atom": 0.22, "mean_Bader_charges_e": {"N": -1.66, "Ta": 2.08}}}, "over_the_hops": {"on_Ta_sites": {"substitution_energy_eV": {"count": 4, "mean": {"r²SCAN": 0.0, "PBEsol": 0.31, "RPBE": 0.15}, "r²SCAN's_range": [-0.43, 0.28], "r²SCAN's_standard_error": 0.16, "methods'_agreement_beyond_0.05_eV": {"on_each_member's_sign": {"agree": 2, "disagree": 1, "too_close_to_tell": 1}, "on_each_pair's_order": {"agree": 6, "disagree": 0}}}, "binding_to_the_vacancy_eV": {"count": 4, "mean": {"r²SCAN": -0.28, "PBEsol": -0.34, "RPBE": -0.29}, "r²SCAN's_range": [-0.49, -0.13], "r²SCAN's_standard_error": 0.09, "methods'_agreement_beyond_0.05_eV": {"on_each_member's_sign": {"agree": 4, "disagree": 0}, "on_each_pair's_order": {"agree": 4, "disagree": 0, "too_close_to_tell": 2}}}, "barrier_eV": {"count": 4, "mean": {"r²SCAN": 0.58, "PBEsol": 0.76, "RPBE": 0.61}, "r²SCAN's_range": [0.16, 1.03], "r²SCAN's_standard_error": 0.21, "methods'_agreement_beyond_0.05_eV": {"on_each_member's_sign": {"agree": 4, "disagree": 0}, "on_each_pair's_order": {"agree": 5, "disagree": 1}}}, "activation_over_the_host's_own_atom_eV": {"count": 4, "mean": {"r²SCAN": -0.05, "PBEsol": 0.15, "RPBE": -0.05}, "r²SCAN's_range": [-0.37, 0.28], "r²SCAN's_standard_error": 0.15, "methods'_agreement_beyond_0.05_eV": {"on_each_member's_sign": {"agree": 3, "disagree": 0, "too_close_to_tell": 1}, "on_each_pair's_order": {"agree": 4, "disagree": 2}}}}}, "hops": [{"hop": 1, "cell": 1, "between_sites_of": "Ta", "doubts": ["Some of these results are doubtful; see the notes after them."], "barrier_eV": {"r²SCAN": 0.84, "PBEsol": 1.25, "RPBE": 0.93}, "end_over_start_eV": {"r²SCAN": 0.51, "PBEsol": 0.58, "RPBE": 0.49}, "substitution_energy_eV": {"r²SCAN": 0.28, "PBEsol": 0.59, "RPBE": 0.39}, "binding_to_the_vacancy_eV": {"r²SCAN": -0.13, "PBEsol": -0.29, "RPBE": -0.26}, "activation_over_the_host's_own_atom_eV": {"r²SCAN": -0.37, "PBEsol": 0.05, "RPBE": -0.16}, "barrier_of_the_host's_own_atom_eV": {"r²SCAN": 1.34, "PBEsol": 1.49, "RPBE": 1.34}, "vacancy's_formation_energy_with_no_guest_eV": {"PBEsol": 1.95, "RPBE": 0.97}, "log10_of_the_hop's_rate_per_s": {"100 °C": {"r²SCAN": 1.5, "PBEsol": -4.0, "RPBE": 0.3, "spread": 5.5}, "400 °C": {"r²SCAN": 6.8, "PBEsol": 3.8, "RPBE": 6.2, "spread": 3.0}}, "in_r²SCAN": {"with_no_vacancy": {"distance_from_the_site_Å": 0.1, "neighbours": {"N": {"count": 6, "shortest_Å": 1.99, "mean_Å": 2.16}, "Ta": {"count": 9, "shortest_Å": 2.87, "mean_Å": 3.21}}, "charge_e": 1.62, "volume_Å³": 9.0, "moment_μB": 1.4, "cell's_moment_μB": 1.5, "moment's_size_in_each_method_μB": {"r²SCAN": 1.4, "PBEsol": 0.7, "RPBE": 1.1}}, "at_the_start": {"neighbours": {"N": {"count": 6, "shortest_Å": 1.9, "mean_Å": 2.18}, "Ta": {"count": 8, "shortest_Å": 2.98, "mean_Å": 3.26}}, "charge_e": 1.72, "volume_Å³": 9.2, "moment_μB": 1.4, "cell's_moment_μB": 1.5, "moment's_size_in_each_method_μB": {"r²SCAN": 1.4, "PBEsol": 0.8, "RPBE": 1.2}, "atoms_near": "N -1.31 1.16 -0.75; N -0.33 -1.22 1.56; N 0.27 1.38 1.52; N 1.55 1.11 -0.92; N -0.76 -2.13 -0.99; N 1.83 -1.64 -0.53; Ta 0.48 -2.89 0.58; Ta 0.63 0.07 2.98; Ta 0.04 2.75 -1.38; Ta 2.08 2.13 0.86; Ta 1.05 -1.97 -2.38; N -0.19 -0.51 -3.24; Ta 1.29 0.99 -3.05; Ta -1.76 1.05 -2.95"}, "at_the_top": {"neighbours": {"N": {"count": 4, "shortest_Å": 1.89, "mean_Å": 2.07}, "Ta": {"count": 9, "shortest_Å": 3.08, "mean_Å": 3.42}}, "charge_e": 1.7, "volume_Å³": 10.4, "moment_μB": 1.8, "cell's_moment_μB": 2.0, "moment's_size_in_each_method_μB": {"r²SCAN": 1.8, "PBEsol": 1.7, "RPBE": 1.8}, "atoms_near": "N -0.64 1.46 -1.01; N 0.48 -1.26 1.53; N 0.96 1.43 1.29; N -0.06 -1.92 -1.06; N -2.20 -0.01 1.63; N 2.40 1.42 -1.23; Ta 1.32 -2.76 0.34; Ta 1.44 0.17 2.76; Ta -1.32 -1.43 2.51; N 2.69 -1.53 -0.81; Ta 0.77 2.90 -1.60; N -2.99 -1.74 -0.09; N 0.60 -0.34 -3.39; Ta -0.97 1.19 -3.14; N -1.66 2.83 1.26; N -2.38 -0.39 -2.66; Ta -1.51 -3.24 -0.36; Ta -1.68 1.56 2.78"}, "moving_most_across_the_top": "the guest", "at_the_end": {"neighbours": {"N": {"count": 5, "shortest_Å": 1.91, "mean_Å": 2.07}, "Ta": {"count": 10, "shortest_Å": 2.92, "mean_Å": 3.33}}, "charge_e": 1.75, "volume_Å³": 9.0, "moment_μB": 1.4, "cell's_moment_μB": 1.2, "moment's_size_in_each_method_μB": {"r²SCAN": 1.4, "PBEsol": 1.0, "RPBE": 1.2}}, "jump_Å": 1.95, "neighbours_left_behind": 8, "other_atoms_that_moved_over_1_Å": [], "band": [[0.0, 0.0], [0.1, 0.07], [0.4, 0.53], [0.8, 0.85], [1.2, 0.71], [1.6, 0.77], [1.9, 0.58], [1.9, 0.53]], "moved_with_spin": true, "rise_in_the_cell's_pressure_from_start_to_top_GPa": 0.54, "estimated_change_at_a_relaxed_volume_eV": {"barrier": 0.0}}, "notes_on_the_results": {"doubts": ["At the start, a host atom lies over 1 Å from its place in the hop of the host's own atom."]}}, {"hop": 2, "cell": 1, "between_sites_of": "Ta", "barrier_eV": {"r²SCAN": 0.16, "PBEsol": 0.17, "RPBE": 0.27}, "end_over_start_eV": {"r²SCAN": -2.28, "PBEsol": -1.92, "RPBE": -1.78}, "substitution_energy_eV": {"r²SCAN": 0.18, "PBEsol": 0.34, "RPBE": 0.2}, "binding_to_the_vacancy_eV": {"r²SCAN": -0.36, "PBEsol": -0.34, "RPBE": -0.31}, "activation_over_the_host's_own_atom_eV": {"r²SCAN": 0.28, "PBEsol": 0.28, "RPBE": 0.23}, "barrier_of_the_host's_own_atom_eV": {"r²SCAN": 0.24, "PBEsol": 0.23, "RPBE": 0.36}, "vacancy's_formation_energy_with_no_guest_eV": {"r²SCAN": 3.36, "PBEsol": 3.97, "RPBE": 2.84}, "log10_of_the_hop's_rate_per_s": {"100 °C": {"r²SCAN": 10.7, "PBEsol": 10.6, "RPBE": 9.2, "spread": 1.5}, "400 °C": {"r²SCAN": 12.0, "PBEsol": 11.9, "RPBE": 11.1, "spread": 0.9}}, "in_r²SCAN": {"with_no_vacancy": {"distance_from_the_site_Å": 0.0, "neighbours": {"N": {"count": 5, "shortest_Å": 2.09, "mean_Å": 2.21}, "Ta": {"count": 9, "shortest_Å": 2.64, "mean_Å": 3.16}}, "charge_e": 1.22, "volume_Å³": 10.7, "moment_μB": 0.9, "cell's_moment_μB": 0.6, "moment's_size_in_each_method_μB": {"r²SCAN": 0.9, "PBEsol": 0.0, "RPBE": 0.0}}, "at_the_start": {"neighbours": {"N": {"count": 5, "shortest_Å": 1.84, "mean_Å": 2.19}, "Ta": {"count": 9, "shortest_Å": 2.72, "mean_Å": 3.26}}, "charge_e": 1.38, "volume_Å³": 10.6, "moment_μB": 0.0, "atoms_near": "N 0.64 -1.71 -0.26; N 1.43 0.11 1.50; N -2.05 -0.83 0.40; N 1.41 1.78 -0.62; N -1.00 -0.14 -2.20; Ta 0.83 0.92 -2.41; Ta -2.48 1.15 0.49; Ta -2.08 -1.65 -1.43; Ta 2.07 -2.14 -1.31; Ta 2.23 2.04 1.25; Ta 0.87 -0.02 3.42; Ta 0.22 3.49 -0.50; N 2.00 -0.81 -2.80; N -0.44 2.58 -2.39; N -0.49 -1.40 3.24"}, "at_the_top": {"neighbours": {"N": {"count": 4, "shortest_Å": 1.86, "mean_Å": 2.09}, "Ta": {"count": 6, "shortest_Å": 2.85, "mean_Å": 3.15}}, "charge_e": 1.41, "volume_Å³": 11.3, "moment_μB": 1.0, "cell's_moment_μB": 0.8, "moment's_size_in_each_method_μB": {"r²SCAN": 1.0, "PBEsol": 0.0, "RPBE": 0.3}, "atoms_near": "N 0.66 -1.71 -0.33; N -1.98 -0.44 0.21; N 1.54 0.67 1.27; N -0.84 0.35 -2.19; Ta -2.35 1.60 0.26; Ta -2.05 -1.18 -1.73; Ta 0.97 1.40 -2.42; Ta 2.16 -1.69 -1.43; N -0.35 -0.84 3.00; N 1.78 2.53 -0.86; Ta 1.04 0.56 3.21; N -1.24 -2.95 -1.62"}, "moving_most_across_the_top": "the guest", "at_the_end": {"neighbours": {"N": {"count": 5, "shortest_Å": 1.94, "mean_Å": 2.05}, "Ta": {"count": 7, "shortest_Å": 2.86, "mean_Å": 3.22}}, "charge_e": 1.75, "volume_Å³": 9.1, "moment_μB": 1.2, "cell's_moment_μB": 1.3, "moment's_size_in_each_method_μB": {"r²SCAN": 1.3, "PBEsol": 0.9, "RPBE": 1.1}}, "jump_Å": 2.92, "neighbours_left_behind": 9, "other_atoms_that_moved_over_1_Å": [], "band": [[0.0, 0.0], [0.3, 0.03], [0.6, 0.13], [1.0, -0.09], [1.4, -0.94], [1.6], [1.7, -1.19], [1.7, -1.14], [2.0, -1.03], [2.5, -1.83], [2.9, -2.33]], "moved_with_spin": true, "rise_in_the_cell's_pressure_from_start_to_top_GPa": -0.48, "estimated_change_at_a_relaxed_volume_eV": {"barrier": 0.0}}}, {"hop": 3, "cell": 3, "between_sites_of": "Ta", "barrier_eV": {"r²SCAN": 0.29, "PBEsol": 0.7, "RPBE": 0.53}, "end_over_start_eV": {"r²SCAN": -0.6, "PBEsol": -0.36, "RPBE": -0.37}, "substitution_energy_eV": {"r²SCAN": -0.02, "PBEsol": 0.22, "RPBE": 0.11}, "binding_to_the_vacancy_eV": {"r²SCAN": -0.49, "PBEsol": -0.48, "RPBE": -0.43}, "activation_over_the_host's_own_atom_eV": {"r²SCAN": 0.09, "PBEsol": 0.5, "RPBE": 0.16}, "barrier_of_the_host's_own_atom_eV": {"r²SCAN": 0.69, "PBEsol": 0.67, "RPBE": 0.8}, "vacancy's_formation_energy_with_no_guest_eV": {"r²SCAN": 1.88, "PBEsol": 2.37, "RPBE": 1.44}, "log10_of_the_hop's_rate_per_s": {"100 °C": {"r²SCAN": 9.0, "PBEsol": 3.4, "RPBE": 5.8, "spread": 5.6}, "400 °C": {"r²SCAN": 11.0, "PBEsol": 7.9, "RPBE": 9.2, "spread": 3.1}}, "in_r²SCAN": {"with_no_vacancy": {"distance_from_the_site_Å": 0.1, "neighbours": {"N": {"count": 5, "shortest_Å": 1.93, "mean_Å": 2.08}, "Ta": {"count": 9, "shortest_Å": 2.69, "mean_Å": 3.16}}, "charge_e": 1.48, "volume_Å³": 9.1, "moment_μB": 0.9, "cell's_moment_μB": 0.9, "moment's_size_in_each_method_μB": {"r²SCAN": 0.9, "PBEsol": 0.1, "RPBE": 0.6}}, "at_the_start": {"neighbours": {"N": {"count": 5, "shortest_Å": 1.86, "mean_Å": 2.06}, "Ta": {"count": 7, "shortest_Å": 2.85, "mean_Å": 3.16}}, "charge_e": 1.68, "volume_Å³": 9.1, "moment_μB": 1.1, "cell's_moment_μB": 1.5, "moment's_size_in_each_method_μB": {"r²SCAN": 1.0, "PBEsol": 0.5, "RPBE": 0.8}, "atoms_near": "N 1.07 0.02 -1.52; N -0.06 1.44 1.29; N 1.14 -0.75 1.43; N -0.91 -1.99 -0.02; N -1.17 1.50 -1.34; Ta -2.58 -1.04 0.64; Ta 0.29 -2.49 1.52; Ta 0.49 0.27 2.95; Ta 0.01 0.98 -2.91; Ta -2.82 1.48 -0.25; N 2.64 2.10 0.31; Ta 1.94 -1.49 -2.45; N -2.84 0.82 1.82"}, "at_the_top": {"neighbours": {"N": {"count": 6, "shortest_Å": 1.91, "mean_Å": 2.25}, "Ta": {"count": 8, "shortest_Å": 2.98, "mean_Å": 3.3}}, "charge_e": 1.73, "volume_Å³": 9.8, "moment_μB": 1.6, "cell's_moment_μB": 2.0, "moment's_size_in_each_method_μB": {"r²SCAN": 1.6, "PBEsol": 1.3, "RPBE": 1.5}}, "moving_most_across_the_top": "the guest", "at_the_end": {"neighbours": {"N": {"count": 5, "shortest_Å": 1.85, "mean_Å": 2.02}, "Ta": {"count": 8, "shortest_Å": 2.97, "mean_Å": 3.34}}, "charge_e": 1.85, "volume_Å³": 8.7, "moment_μB": 1.2, "cell's_moment_μB": 1.6, "moment's_size_in_each_method_μB": {"r²SCAN": 1.2, "PBEsol": 0.9, "RPBE": 1.1}}, "jump_Å": 1.58, "neighbours_left_behind": 4, "other_atoms_that_moved_over_1_Å": [], "band": [[0.0, 0.0], [0.2, 0.06], [0.6, 0.27], [1.0, 0.0], [1.3, -0.34], [1.5, -0.59], [1.6, -0.65]], "moved_with_spin": true, "rise_in_the_cell's_pressure_from_start_to_top_GPa": 0.05, "estimated_change_at_a_relaxed_volume_eV": {"barrier": 0.0}}}, {"hop": 4, "cell": 3, "between_sites_of": "Ta", "barrier_eV": {"r²SCAN": 1.03, "PBEsol": 0.93, "RPBE": 0.7}, "end_over_start_eV": {"r²SCAN": -0.58, "PBEsol": -1.15, "RPBE": -0.78}, "substitution_energy_eV": {"r²SCAN": -0.43, "PBEsol": 0.07, "RPBE": -0.11}, "binding_to_the_vacancy_eV": {"r²SCAN": -0.16, "PBEsol": -0.25, "RPBE": -0.16}, "activation_over_the_host's_own_atom_eV": {"r²SCAN": -0.2, "PBEsol": -0.22, "RPBE": -0.42}, "barrier_of_the_host's_own_atom_eV": {"r²SCAN": 1.38, "PBEsol": 1.4, "RPBE": 1.28}, "vacancy's_formation_energy_with_no_guest_eV": {"r²SCAN": 1.38, "PBEsol": 1.85, "RPBE": 1.02}, "log10_of_the_hop's_rate_per_s": {"100 °C": {"r²SCAN": -1.0, "PBEsol": 0.3, "RPBE": 3.4, "spread": 4.4}, "400 °C": {"r²SCAN": 5.5, "PBEsol": 6.2, "RPBE": 7.9, "spread": 2.4}}, "in_r²SCAN": {"with_no_vacancy": {"distance_from_the_site_Å": 0.2, "neighbours": {"N": {"count": 5, "shortest_Å": 2.01, "mean_Å": 2.13}, "Ta": {"count": 8, "shortest_Å": 2.88, "mean_Å": 3.12}}, "charge_e": 1.49, "volume_Å³": 10.0, "moment_μB": 1.9, "cell's_moment_μB": 2.1, "moment's_size_in_each_method_μB": {"r²SCAN": 1.9, "PBEsol": 1.4, "RPBE": 1.7}}, "at_the_start": {"neighbours": {"N": {"count": 6, "shortest_Å": 1.97, "mean_Å": 2.19}, "Ta": {"count": 8, "shortest_Å": 2.85, "mean_Å": 3.14}}, "charge_e": 1.56, "volume_Å³": 9.6, "moment_μB": 1.8, "cell's_moment_μB": 1.9, "moment's_size_in_each_method_μB": {"r²SCAN": 1.8, "PBEsol": 1.3, "RPBE": 1.6}, "atoms_near": "N 1.82 -0.26 0.72; N -2.01 -0.26 -0.58; N -0.71 0.62 1.91; N 1.13 1.67 -0.76; N -0.36 -1.81 1.45; N 0.57 -0.58 -2.26; Ta 2.48 -0.04 -1.41; Ta -2.48 1.14 0.93; Ta -1.63 -2.45 -0.01; Ta 1.04 -0.16 2.76; Ta -1.47 -0.54 -2.71; Ta 2.59 1.75 0.91; N -0.03 -3.08 -1.10; Ta -1.84 -0.99 2.76; N -1.55 3.04 0.95"}, "at_the_top": {"neighbours": {"N": {"count": 4, "shortest_Å": 1.95, "mean_Å": 2.03}, "Ta": {"count": 7, "shortest_Å": 2.6, "mean_Å": 3.1}}, "charge_e": 1.47, "volume_Å³": 10.4, "moment_μB": 1.8, "cell's_moment_μB": 2.2, "moment's_size_in_each_method_μB": {"r²SCAN": 1.8, "PBEsol": 1.3, "RPBE": 1.6}, "atoms_near": "N 1.29 1.12 0.95; N -0.56 -1.65 -0.91; N -0.91 -0.48 1.68; N 0.10 0.75 -2.08; Ta -2.35 -1.11 0.17; Ta 2.03 1.42 -1.26; N 2.33 -0.62 -1.41; Ta 0.72 -1.29 -2.44; N -2.81 1.29 -0.49; Ta -1.89 0.75 -2.39; Ta 0.48 1.20 2.93; N 0.93 3.10 -0.71; N -1.31 2.01 2.33; N 1.33 -2.53 1.82; Ta 3.06 0.37 1.75"}, "moving_most_across_the_top": "the guest", "at_the_end": {"neighbours": {"N": {"count": 5, "shortest_Å": 1.9, "mean_Å": 2.0}, "Ta": {"count": 8, "shortest_Å": 2.89, "mean_Å": 3.16}}, "charge_e": 1.76, "volume_Å³": 8.2, "moment_μB": 0.9, "cell's_moment_μB": 0.7, "moment's_size_in_each_method_μB": {"r²SCAN": 0.9, "PBEsol": 0.0, "RPBE": 0.4}}, "jump_Å": 2.59, "neighbours_left_behind": 9, "other_atoms_that_moved_over_1_Å": [], "band": [[0.0, 0.0], [0.3, 0.23], [0.8, 0.64], [0.9, 0.68], [1.5, 1.04], [2.2, 0.31], [2.6, -0.52], [2.6, -0.49]], "band's_warnings": ["neb_end_point"], "moved_with_spin": true, "rise_in_the_cell's_pressure_from_start_to_top_GPa": 1.53, "estimated_change_at_a_relaxed_volume_eV": {"barrier": -0.01}}}], "run_times": ["r²SCAN relaxations and elastic bands in our DFT code, for a hop into a vacancy, 4 runs (116 atoms): 47 to 61 s each on one H200.", "searches for lower electronic states, and single points in r²SCAN, PBEsol and RPBE, in our DFT code, 5 runs (116 to 117 atoms): 42 to 170 s each on one H200.", "a search for paths on the learned potential PET-MAD-S 1.6, 4 runs (116 atoms): 379 to 662 s each on 4 vCPUs (AMD EPYC).", "r²SCAN relaxations and elastic bands in our DFT code, for a hop into a vacancy, 4 runs (116 atoms): 3,096 to 5,208 s each on 16 vCPUs (Intel Xeon, Intel Xeon 6975P-C, Intel Xeon Platinum 8488C).", "searches for lower electronic states, and single points in r²SCAN, PBEsol and RPBE, in our DFT code, 8 runs (116 to 117 atoms): 683 to 6,696 s each on 16 vCPUs (AMD EPYC, AMD EPYC 9755, Intel Xeon, Intel Xeon 6975P-C).", "r²SCAN relaxations in our DFT code, of a guest on the host's site, 4 runs (117 atoms): 425 to 771 s each on 8 vCPUs (AMD EPYC, Intel Xeon).", "r²SCAN relaxation of an element's crystal in our DFT code, 2 runs (1 atoms): 10 to 11 s each on 8 vCPUs (AMD EPYC).", "PBEsol relaxation of an element's crystal in our DFT code, 2 runs (1 atoms): 8 s each on 8 vCPUs (AMD EPYC).", "RPBE relaxation of an element's crystal in our DFT code, 2 runs (1 atoms): 8 to 9 s each on 8 vCPUs (AMD EPYC).", "searches for lower electronic states, and single points in r²SCAN, PBEsol and RPBE, in our DFT code, 2 runs (117 atoms): 46 to 49 s each on one H100."]}